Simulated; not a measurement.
{"formula": "VCr2Mn", "space_group": "I4/mmm", "property": "electric field gradients and quadrupole couplings", "method": {"name": "r²SCAN", "program": "dft", "known_error": "In our tests on 74 crystals, none a known magnet or with a U, 83 quadrupole couplings lay typically 10% from the measured ones, but small ones can be far off, and in four salts with nearly degenerate d orbitals Fe's Mössbauer splittings were mostly 1.6 to 3 times too large."}, "notes": ["The gradients are for atoms at rest. Vzz is the tensor's principal value of largest size. A coupling is the size of eQVzz/h, for the isotope's tabulated quadrupole moment Q (Stone, IAEA, INDC(NDS)-0833, 2021). A site's number counts its element's sites in the structure's order.", "The gradients are those of the magnetic state, whose order, uneven filling of the orbitals or slight distortion can give a site a gradient or an asymmetry that the structure's symmetry forbids. Where it makes a site's atoms differ, the largest is given. An NQR line leaves out the hyperfine field of that order, which would split it.", "The remaining notes are on the crystal's structure and ground state.", "r²SCAN puts the magnetic metals Cr, Fe and Co too low in energy beside many of their compounds, so one that has been made can seem unstable, most of all where that element is among its competing phases.", "r²SCAN can give a metal moments that are too large, or that the real one lacks, and can choose the wrong order.", "r²SCAN's large moments on Cr made several metals' volumes over 5% too large in our tests."], "caution": "Some of these results are doubtful; see the notes after them.", "structure": {"cell": {"a": 4.224, "c": 11.844}, "sites": [["V", "4e", 0, 0, 0.1259], ["Cr", "4c", 0, 0.5, 0], ["Cr", "4e", 0, 0, 0.378], ["Mn", "4d", 0, 0.5, 0.25]], "relaxed_in": "r²SCAN", "starting_structure": "a calculated one from the Alexandria database"}, "values": {"sites": {"V": {"Vzz_1e21_V_per_m2": -0.26, "asymmetry": 0.0, "Vzz_axis": "along c", "isotope": "51V", "quadrupole_coupling_size_MHz": 0.326, "highest_NQR_line_MHz": 0.07}, "Cr1": {"Vzz_1e21_V_per_m2": 1.27, "asymmetry": 0.14, "isotope": "53Cr", "quadrupole_coupling_size_MHz": 4.6, "highest_NQR_line_MHz": 2.31}, "Cr2": {"Vzz_1e21_V_per_m2": 0.81, "asymmetry": 0.0, "isotope": "53Cr", "quadrupole_coupling_size_MHz": 2.93, "highest_NQR_line_MHz": 1.47}, "Mn": {"Vzz_1e21_V_per_m2": -1.72, "asymmetry": 0.0, "isotope": "55Mn", "quadrupole_coupling_size_MHz": 13.7, "highest_NQR_line_MHz": 4.11}}}, "ground_state": {"method": "r²SCAN", "program": "dft", "energy_above_hull_meV_per_atom": 23, "magnetic_order": "ferrimagnetic"}, "notes_on_the_results": {"notes": ["By Löwdin's projections, V's d orbitals hold 3.97 electrons, and dxy + dx²−y² − (dxz + dyz)/2 − dz² is 0.00, with z along the axis of Vzz. These counts move charge from anions to cations, so they compare only between sites with like neighbours, and to about 0.03 electron. A positive imbalance makes Vzz more positive, but uneven p orbitals, which aren't counted, often outweigh it.", "At Cr1, Cr2 and Mn, a coarser mesh of k-points may change the gradient by up to a quarter, or by 0.04 × 10²¹ V/m² where it is small."]}, "run_times": {"this_property": ["r²SCAN single point with electric field gradients, 2 runs (8 atoms, spin-polarised): 69 s (1,944 k-points) and 2.5 min (4,000 k-points) on 16 vCPUs (Intel Xeon).", "r²SCAN single point (8 atoms, 864 k-points, spin-polarised): 78 s on 4 vCPUs (Intel Xeon).", "Together these used 64 vCPU-minutes."]}}